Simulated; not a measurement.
{"formula": "SrCrOsO6", "space_group": "P312", "property": "effective masses", "method": {"name": "r²SCAN without spin–orbit coupling or phonons, as the bare bands' conductivity masses, averaged over each edge's carriers at 300 K", "program": "The DFT code and BoltzTraP2 26.3.1", "known_error": "We have no test on magnets, whose masses depend strongly on the functional."}, "notes": ["A carrier's mass is the harmonic mean over directions.", "The distance to the next band is the least at one k-point, among the states within 0.1 eV of the edge.", "The moments are held in their order, which a real crystal may have lost at 300 K. Another order, even of nearly the same energy, can halve or double a heavy mass.", "Values are capped at 50 mₑ. A heavier mass is only rough, and the interpolation's noise can make it far too light.", "The remaining notes are on the crystal's structure and ground state.", "The ground state's two gaps alone don't show whether spin–orbit coupling has inverted the bands.", "With spin–orbit coupling a gap in r²SCAN is usually too narrow, unless the bands are inverted, so it needn't be nearer the real one than the gap without.", "The magnetic orders were compared without spin–orbit coupling, which is strong on Os, and can change which is lowest.", "r²SCAN can choose the wrong magnetic order, or give one to a crystal that really has none."], "caution": "Some of these results are doubtful; see the notes after them.", "values": {"electron_mass_mₑ": 1.2, "electron_masses_by_direction_mₑ": {"in the ab plane": 0.78, "along c": "over 50"}, "electron_density_of_states_mass_mₑ": 2.9, "effective_density_of_conduction_states_at_300_K_per_cm3": 1.2e+20, "distance_to_the_next_conduction_band_of_its_spin_eV": 0.0, "hole_mass_mₑ": 1.2, "hole_masses_by_direction_mₑ": {"in the ab plane": 0.83, "along c": "over 50"}, "hole_density_of_states_mass_mₑ": 3.2, "effective_density_of_valence_states_at_300_K_per_cm3": 1.5e+20, "distance_to_the_next_valence_band_of_its_spin_eV": 0.11}, "structure": {"cell": {"a": 5.126, "c": 5.294}, "sites": [["Sr", "1a", 0, 0, 0], ["Cr", "1d", "1/3", "2/3", 0.5], ["Os", "1f", "2/3", "1/3", 0.5], ["O", "6l", 0.3899, 0.0038, 0.701]], "relaxed_in": "r²SCAN", "starting_structure": "a calculated one from the Open Quantum Materials Database"}, "ground_state": {"method": "r²SCAN", "program": "dft", "energy_above_hull_meV_per_atom": 66, "magnetic_order": "antiferromagnetic"}, "notes_on_the_results": {"notes": ["Spin–orbit coupling, which is left out, takes much of r²SCAN's gap, so the real masses may be far from these, and even several times lighter.", "Electrons: 0.78 mₑ in the ab plane and 410 along c, with a harmonic mean of 1.16. Their density-of-states mass, with all bands and valleys, is 2.89 mₑ. Two bands of one spin meet at the edge, to within 5 meV.", "Holes: 0.83 mₑ in the ab plane and 78 along c, with a harmonic mean of 1.25. Their density-of-states mass, with all bands and valleys, is 3.24 mₑ. At the edge's own wavevector, the next band of its spin lies 0.25 eV lower. Among the states within 0.1 eV of the edge, that vertical distance falls to about 0.11 eV.", "The gap of these bands, 0.21 eV, is well under HSE06's, 1.04, but HSE06 can overstate the gaps of such compounds, so either may be the nearer.", "The real crystal may be a metal, without these band edges.", "The magnetic cell is twice as large as the crystal's primitive cell. That folds the bands, so the next band can be the same one, brought from another wavevector.", "The remaining notes are on the crystal's structure and ground state.", "Without a U, the gap in r²SCAN of a compound with moments on an open d shell can be several times too narrow."]}, "run_times": {"this_property": ["r²SCAN single point with band energies, 6 runs (18 atoms, 256 k-points, spin-polarised): from 14 s (bands at 2 k-points) to 2.5 min (bands at 320 k-points) on 16 vCPUs (Intel Xeon), summing to 6.6 min.", "BoltzTraP2, band interpolation and Boltzmann transport (18 atoms, 10 bands, 410 irreducible k-points): 7 s on 4 vCPUs (Intel Xeon).", "Together these used 1.8 vCPU-hours."]}}